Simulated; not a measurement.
{"material": "amorphous Ba₀.₇Al₀.₃O₁.₁₅ on 4H-SiC", "family": "amorphous insulators on GaN and silicon carbide", "design": {"channel": "4H-SiC", "host": "Ba", "guest": "Al", "share": 0.3, "nitrogen": 0}, "what": "one cell of amorphous Ba₀.₇Al₀.₃O₁.₁₅", "formula": "Al14Ba32O53", "method": "Quenched from the melt with the learned potential PET-MAD, which also gave the vibrations, and relaxed with its cell in r²SCAN (our DFT code). The gap with vibrations is from one snapshot, so its difference from the gap at rest is noisy. A gap is at Γ. It passes over one filled level for every 20 anions, and up to as many empty ones that are spread over fewer than ten atoms. Our DFT code is version 0.2.0, and VASP is version 6.6.1, in our patched build r10. PET-MAD gives forces in two ways, as the gradient of its energy and by a quicker direct prediction, which needn't agree with it. This cell was quenched with the gradient, and the glasses in the method's own check against measurements with the direct forces. The optical permittivity is from r²SCAN in VASP.", "check_against_measurements": {"summary": "Barriers for holes were compared with 18 photoemission values from three groups, mostly of simple oxides on GaN. A change of insulator within one group's values was 0.63 eV off, against 1.03 eV for predicting no change, but among the metal oxides alone it was hardly better than predicting no change. Barriers for electrons failed the same check (1.6 eV off, no better than no change), and oxynitrides, the interface's own dipole and the other properties are unchecked.", "properties": {"barrier for holes": {"bar": "missed, with an error in a change of 0.63 eV, where 0.5 was allowed and predicting no change gives 1.03", "least_change_taken_as_resolved": "0.65 eV"}}, "failed": {"barrier for electrons": "an error in a change of 1.63 eV, against a bar of 0.50 and 1.60 for predicting no change"}}, "known_limit": "Against 12 measured cases on GaN and SiC, ten of this method's conduction edges were within about 0.8 eV, as often high as low. MgO's was about 3 eV too low, and that of an oxide of Al and Ti 1.5 eV too high. So a change in the barrier for electrons between insulators was no better than predicting none.", "caveats": ["By our own rule, a cell is partly crystallised if its cations' strongest Bragg peak is over half a perfect crystal's. Glassy ones have 0.15 to 0.4 of it, and some lie between.", "The hybrid's gaps of these glasses can miss those of real films by about 2 eV either way. Silica's is 9.9 eV against a measured 8.9 (Afanas'ev and Stesmans, 2000), and MgO's barriers on GaN are 2.3 eV for holes and 0.1 for electrons, against a measured 1.2 and 2.8 (Supardan and colleagues, 2019)."], "quench_ps": 14.1, "partly_crystallised": false, "density_g_cm3": 4.772, "optical_permittivity_zz": 3.262, "gap_ev": {"r2scan": 3.137, "hse06": 4.013, "dielectric_dependent_pbe0": 5.211, "dielectric_dependent_pbe0_with_vibrations": 5.126}, "cations": {"Al": {"anions_around": 4.0, "median_bond_angstrom": 1.772}, "Ba": {"anions_around": 5.438, "median_bond_angstrom": 2.688}}, "largest_force_left_ev_angstrom": 0.046, "structure_from_learned_potential": {"lattice_angstrom": [[12.481, 0.0, 0.0], [0.0, 12.481, 0.0], [0.0, 0.0, 12.481]], "sites_fractional": [["Ba", 0.4152, 0.3403, 0.241], ["Ba", 0.0905, 0.6305, 0.86], ["O", 0.7809, 0.4141, 0.6531], ["Al", 0.6398, 0.0181, 0.0078], ["Al", 0.7073, 0.4066, 0.3398], ["O", 0.3933, 0.2023, 0.7098], ["Ba", 0.8827, 0.7664, 0.6679], ["Al", 0.4255, 0.9006, 0.9972], ["O", 0.2074, 0.3156, 0.2053], ["O", 0.7305, 0.5243, 0.2571], ["Ba", 0.0347, 0.3508, 0.7427], ["O", 0.3512, 0.81, 0.3662], ["Ba", 0.6143, 0.751, 0.899], ["Al", 0.0063, 0.1077, 0.1069], ["O", 0.1234, 0.8409, 0.3984], ["O", 0.5021, 0.5331, 0.1945], ["O", 0.185, 0.5149, 0.7304], ["Ba", 0.129, 0.9365, 0.6069], ["O", 0.2436, 0.6395, 0.4734], ["O", 0.674, 0.2075, 0.6965], ["Al", 0.5701, 0.4448, 0.9407], ["Ba", 0.3098, 0.145, 0.0255], ["Ba", 0.8261, 0.0565, 0.793], ["O", 0.0392, 0.3475, 0.5083], ["O", 0.3361, 0.1326, 0.2555], ["O", 0.859, 0.262, 0.8055], ["O", 0.5008, 0.7605, 0.5477], ["O", 0.8172, 0.9441, 0.6272], ["Ba", 0.5448, 0.2003, 0.8588], ["O", 0.2128, 0.2602, 0.8513], ["Ba", 0.3792, 0.6399, 0.0799], ["O", 0.2443, 0.0428, 0.7688], ["Al", 0.0883, 0.2144, 0.5119], ["O", 0.6642, 0.9626, 0.1365], ["Al", 0.411, 0.854, 0.4888], ["Ba", 0.2429, 0.4448, 0.521], ["Ba", 0.1502, 0.9279, 0.9029], ["Ba", 0.7561, 0.149, 0.2236], ["Ba", 0.6782, 0.8915, 0.4797], ["Ba", 0.1231, 0.3794, 0.0261], ["O", 0.3178, 0.8821, 0.5911], ["O", 0.7748, 0.6663, 0.8116], ["Ba", 0.8187, 0.3085, 0.995], ["Ba", 0.009, 0.3651, 0.2872], ["Al", 0.7451, 0.3191, 0.7476], ["Ba", 0.841, 0.5902, 0.9902], ["O", 0.0062, 0.5496, 0.1945], ["O", 0.1867, 0.2133, 0.6166], ["O", 0.9441, 0.0119, 0.1938], ["O", 0.5093, 0.5612, 0.8913], ["O", 0.3068, 0.935, 0.0626], ["O", 0.9979, 0.113, 0.5416], ["O", 0.3868, 0.3194, 0.4356], ["O", 0.8195, 0.3302, 0.3685], ["O", 0.1863, 0.5772, 0.0409], ["O", 0.0692, 0.8164, 0.7587], ["Ba", 0.3504, 0.4258, 0.8084], ["Al", 0.2554, 0.181, 0.7397], ["O", 0.7002, 0.9402, 0.9082], ["O", 0.4365, 0.4946, 0.6389], ["Ba", 0.1475, 0.8968, 0.1972], ["O", 0.4712, 0.3497, 0.978], ["O", 0.9975, 0.0496, 0.9776], ["O", 0.4965, 0.0255, 0.9841], ["Ba", 0.3403, 0.133, 0.4781], ["Ba", 0.3293, 0.678, 0.6579], ["Ba", 0.5309, 0.3325, 0.568], ["O", 0.198, 0.6931, 0.2393], ["Ba", 0.4537, 0.9598, 0.2552], ["Ba", 0.435, 0.9731, 0.7235], ["O", 0.5066, 0.8178, 0.0844], ["O", 0.629, 0.3463, 0.2363], ["O", 0.1428, 0.1103, 0.1489], ["O", 0.8225, 0.6938, 0.4778], ["O", 0.6522, 0.3848, 0.8364], ["O", 0.7668, 0.056, 0.3924], ["O", 0.6269, 0.7946, 0.29], ["Al", 0.6275, 0.4768, 0.1703], ["Ba", 0.8465, 0.6863, 0.2771], ["O", 0.7311, 0.7451, 0.0877], ["O", 0.1451, 0.1779, 0.3841], ["Ba", 0.9521, 0.9772, 0.3978], ["O", 0.6482, 0.4592, 0.4546], ["Al", 0.2038, 0.1842, 0.255], ["O", 0.696, 0.1461, 0.0017], ["Ba", 0.8745, 0.8914, 0.0408], ["Al", 0.1042, 0.6385, 0.1433], ["Ba", 0.636, 0.5606, 0.6917], ["Al", 0.6352, 0.8223, 0.1544], ["O", 0.4788, 0.9751, 0.4611], ["O", 0.6702, 0.4709, 0.0381], ["O", 0.0334, 0.7508, 0.082], ["O", 0.953, 0.2368, 0.1284], ["Al", 0.2231, 0.7385, 0.3764], ["Ba", 0.5384, 0.6313, 0.3849], ["O", 0.9788, 0.4611, 0.914], ["Ba", 0.8092, 0.1907, 0.5312], ["Ba", 0.8726, 0.4961, 0.5073], ["O", 0.4088, 0.8374, 0.8739]]}, "structure_after_r2scan": {"lattice_angstrom": [[12.389, 0.438, 0.23], [0.438, 12.672, -0.088], [0.23, -0.088, 12.478]], "sites_fractional": [["Ba", 0.4132, 0.3386, 0.2375], ["Ba", 0.0652, 0.6367, 0.8758], ["O", 0.7519, 0.3971, 0.6434], ["Al", 0.6467, 0.0176, 0.9971], ["Al", 0.7037, 0.4112, 0.341], ["O", 0.385, 0.2003, 0.7151], ["Ba", 0.9154, 0.7511, 0.6316], ["Al", 0.4323, 0.9032, 0.9972], ["O", 0.2156, 0.2864, 0.1787], ["O", 0.7245, 0.5196, 0.2518], ["Ba", 0.0254, 0.3589, 0.749], ["O", 0.36, 0.7966, 0.3834], ["Ba", 0.6228, 0.7804, 0.865], ["Al", 0.0085, 0.1004, 0.1395], ["O", 0.1296, 0.8453, 0.4088], ["O", 0.4961, 0.5305, 0.1961], ["O", 0.1632, 0.5239, 0.7386], ["Ba", 0.1254, 0.9561, 0.612], ["O", 0.235, 0.6367, 0.4771], ["O", 0.6692, 0.1961, 0.7027], ["Al", 0.5712, 0.4562, 0.935], ["Ba", 0.2419, 0.1319, 0.0206], ["Ba", 0.8218, 0.0528, 0.7644], ["O", 0.0238, 0.3545, 0.5277], ["O", 0.3492, 0.128, 0.2779], ["O", 0.8579, 0.2541, 0.7957], ["O", 0.5097, 0.7537, 0.5595], ["O", 0.8574, 0.9346, 0.6006], ["Ba", 0.5278, 0.2131, 0.8746], ["O", 0.1984, 0.27, 0.8547], ["Ba", 0.397, 0.6366, 0.0595], ["O", 0.2405, 0.0496, 0.7888], ["Al", 0.0882, 0.2256, 0.5183], ["O", 0.6665, 0.9595, 0.124], ["Al", 0.4143, 0.8477, 0.5038], ["Ba", 0.2363, 0.4456, 0.5192], ["Ba", 0.1851, 0.8949, 0.8983], ["Ba", 0.74, 0.1388, 0.2239], ["Ba", 0.6837, 0.8822, 0.469], ["Ba", 0.1201, 0.4057, 0.039], ["O", 0.3156, 0.8826, 0.6054], ["O", 0.7738, 0.6719, 0.7578], ["Ba", 0.8185, 0.297, 0.994], ["Ba", 0.0098, 0.3508, 0.291], ["Al", 0.7358, 0.3085, 0.7459], ["Ba", 0.7919, 0.5807, 0.9394], ["O", 0.0426, 0.5367, 0.2019], ["O", 0.1752, 0.2057, 0.6286], ["O", 0.9209, 0.0121, 0.1982], ["O", 0.5529, 0.586, 0.8891], ["O", 0.3161, 0.9386, 0.0753], ["O", 0.0063, 0.1199, 0.5147], ["O", 0.3966, 0.3281, 0.4361], ["O", 0.8199, 0.3377, 0.3746], ["O", 0.1964, 0.5909, 0.0337], ["O", 0.0917, 0.8026, 0.7535], ["Ba", 0.3285, 0.4256, 0.8107], ["Al", 0.247, 0.1826, 0.7486], ["O", 0.7279, 0.9432, 0.9002], ["O", 0.4193, 0.4949, 0.6479], ["Ba", 0.152, 0.8916, 0.2003], ["O", 0.4534, 0.3958, 0.9714], ["O", 0.0624, 0.033, 0.0205], ["O", 0.5074, 0.0134, 0.9598], ["Ba", 0.3558, 0.1457, 0.4882], ["Ba", 0.2924, 0.6823, 0.6604], ["Ba", 0.5361, 0.3407, 0.5698], ["O", 0.2134, 0.6931, 0.2449], ["Ba", 0.4504, 0.947, 0.261], ["Ba", 0.4324, 0.9801, 0.7269], ["O", 0.5196, 0.8146, 0.0707], ["O", 0.6296, 0.3449, 0.2424], ["O", 0.124, 0.0987, 0.2204], ["O", 0.8316, 0.6989, 0.4541], ["O", 0.648, 0.3739, 0.8423], ["O", 0.748, 0.0603, 0.3998], ["O", 0.6325, 0.7958, 0.2747], ["Al", 0.6241, 0.469, 0.1706], ["Ba", 0.8556, 0.669, 0.2528], ["O", 0.7506, 0.7459, 0.0676], ["O", 0.171, 0.2296, 0.4004], ["Ba", 0.9446, 0.9655, 0.4019], ["O", 0.6395, 0.473, 0.4544], ["Al", 0.2163, 0.1823, 0.2721], ["O", 0.6841, 0.1473, 0.9997], ["Ba", 0.8895, 0.8923, 0.0396], ["Al", 0.121, 0.6399, 0.1537], ["Ba", 0.608, 0.5801, 0.6676], ["Al", 0.6459, 0.8208, 0.138], ["O", 0.4777, 0.9637, 0.4709], ["O", 0.6665, 0.4559, 0.0381], ["O", 0.0344, 0.7496, 0.1089], ["O", 0.9505, 0.2298, 0.1332], ["Al", 0.2287, 0.7376, 0.3833], ["Ba", 0.5354, 0.6401, 0.3688], ["O", 0.9607, 0.4644, 0.9228], ["Ba", 0.8107, 0.1984, 0.5231], ["Ba", 0.8548, 0.4964, 0.5153], ["O", 0.4, 0.8412, 0.8767]]}, "run_times": ["r²SCAN and HSE06 on the channel's crystal in our DFT code (8 atoms): 8 s on 16 vCPUs (Intel Xeon).", "melt and quench of the insulator on the channel with PET-MAD, 10 runs (266 atoms): 918 to 1,415 s each on 16 vCPUs (AMD EPYC).", "r²SCAN relaxation of the stack in our DFT code, 10 runs (362 atoms): 272 to 415 s each on 16 vCPUs (AMD EPYC).", "melt, quench and vibrations of the glass with PET-MAD, on its energy's gradient, 6 runs (99 atoms): 2,522 to 2,604 s each on 4 vCPUs (AMD EPYC).", "r²SCAN relaxation of the glass in our DFT code, 6 runs (99 atoms): 141 to 354 s each on 16 vCPUs (AMD EPYC, Intel Xeon).", "levels of the glass in our DFT code, once with HSE06 and twice with dielectric-dependent PBE0, 6 runs (99 atoms): 276 to 429 s each on 16 vCPUs (AMD EPYC, Intel Xeon)."]}